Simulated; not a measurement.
{"formula": "CaFeSi2O6", "space_group": "C2/c", "property": "a calculation that gave no result", "of": {"calculation": "a core-hole calculation", "settings": {"element": "Ca", "functional": "r2scan+u"}}, "method": {"name": "a core-hole calculation in r²SCAN+U, for the crystal as relaxed in r²SCAN+U (U = 2.5 eV on Fe)", "program": "dft"}, "notes": ["The remaining notes are on the crystal's structure and ground state.", "In our tests on oxides, the gap in r²SCAN with a U missed measured ones by 0.5 eV on average, and was about as often too wide as too narrow.", "r²SCAN+U can choose the wrong magnetic order, or give one to a crystal that really has none."], "structure": {"cell": {"a": 9.848, "b": 9.034, "c": 5.256, "beta": 104.67}, "sites": [["Ca", "4e", 0, 0.1999, 0.25], ["Fe", "4e", 0, 0.5912, 0.25], ["Si", "8f", 0.2117, 0.0926, 0.7658], ["O", "8f", 0.1199, 0.4085, 0.1546], ["O", "8f", 0.1359, 0.2461, 0.6751], ["O", "8f", 0.1499, 0.0197, 0.006]], "relaxed_in": "r²SCAN+U (U = 2.5 eV on Fe)", "starting_structure": "a measured one from the Crystallography Open Database"}, "ground_state": {"method": "r²SCAN+U", "program": "dft", "energy_above_hull_meV_per_atom": 0, "magnetic_order": "antiferromagnetic"}, "notes_on_the_results": {"notes": ["The DFT code gave no binding energy, since with the hole the supercell's moments or occupations changed by more than it allows for a hole."]}, "run_times": {"this_calculation": ["r²SCAN+U single point (40 atoms, 10 k-points, spin-polarised): 24 s on 4 vCPUs (AMD EPYC).", "PBEsol+U DFPT permittivity and Born charges with their ground state (40 atoms, 24 k-points, 48-point k-mesh for the field's response in a reduced basis, spin-polarised): 7.0 min on 16 vCPUs (AMD EPYC).", "pydefect, image-charge correction: 2 s on 4 vCPUs (AMD EPYC).", "r²SCAN+U ΔSCF core-level binding energy from a ground state and a core-hole run, with its final state rejected (80 atoms, 5 k-points, spin-polarised): 3.5 min on 16 vCPUs (AMD EPYC).", "Together these used 2.8 vCPU-hours."]}}